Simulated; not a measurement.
{"formula": "MgSnAsP", "space_group": "I2_12_12_1", "property": "dielectric response", "method": {"name": "r²SCAN perturbation theory for the field, and r²SCAN+rVV10 finite displacements for the vibrations, at 0 K", "program": "dft", "known_error": "In our tests against measurements, in r²SCAN, electronic permittivities of main-group and closed-shell compounds were typically 4% too high (65 crystals), and static ones under 20 were 4% off (85, mostly measured at room temperature)."}, "notes": ["In our tests on crystals that have gaps under 1.5 eV and no Pb or Bi, the electronic permittivity was up to 40% off.", "The indices and the reflectance, at normal incidence, hold well below the gap and above the vibrations, and the polarisability is by Clausius and Mossotti's relation. A single permittivity is a mean over directions, and the single index and the reflectance follow from the mean electronic permittivity. The principal indices are listed lowest first, and the birefringence is their spread.", "Tensors have x along a and y in the plane of a and b, and a Born tensor is that of the atom at its site's listed position, with a row for each direction of the field.", "The listed frequencies are harmonic, at Γ and transverse, with each degenerate set given once. Stability away from Γ wasn't calculated.", "The static permittivity is for a cell that keeps its shape, so it leaves out any part from a piezoelectric strain.", "The values leave out spin–orbit coupling.", "The remaining notes are on the crystal's structure and ground state.", "The gap in r²SCAN+rVV10 is typically 20 to 30% too narrow, by our tests."], "caution": "Some of these results are doubtful; see the notes after them.", "structure": {"cell": {"a": 5.934, "b": 6.011, "c": 11.674}, "sites": [["Mg", "4c", 0, 0.25, 0.1169], ["Sn", "4c", 0, 0.25, 0.6235], ["As", "4a", 0.7562, 0, 0.25], ["P", "4b", 0.25, 0.9916, 0]], "relaxed_in": "r²SCAN+rVV10", "starting_structure": "a calculated one from the Open Quantum Materials Database"}, "values": {"static_permittivity": 11.3, "electronic_permittivity": 8.83, "ionic_permittivity": 2.44, "refractive_index": 2.97, "principal_refractive_indices": [2.933, 2.94, 3.041], "birefringence": 0.108, "reflectance_below_the_gap": 0.246, "electronic_polarisability_Å3_per_formula_unit": 18.0, "static_permittivity_tensor": [[11.1, 0, 0], [0, 10.9, 0], [0, 0, 11.8]], "electronic_permittivity_tensor": [[8.65, 0, 0], [0, 8.6, 0], [0, 0, 9.25]], "born_charges_e": [{"site": "Mg", "mean": 1.87, "tensor": [[1.97, 0.36, 0], [-0.37, 2.02, 0], [0, 0, 1.61]]}, {"site": "Sn", "mean": 2.56, "tensor": [[2.43, -0.7, 0], [0.62, 2.45, 0], [0, 0, 2.8]]}, {"site": "As", "mean": -2.04, "tensor": [[-1.91, 0, 0], [0, -2.15, -0.05], [0, 0.15, -2.06]]}, {"site": "P", "mean": -2.39, "tensor": [[-2.49, 0, -0.07], [0, -2.31, 0], [-0.02, 0, -2.35]]}], "infrared_active_frequencies_cm-1": [77, 77, 99, 100, 123, 209, 210, 224, 229, 233, 276, 289, 321, 321, 331, 340, 344], "permittivity_that_each_adds": [0.0, 0.0, 0.16, 0.02, 0.07, 0.07, 0.02, 0.06, 0.14, 0.05, 0.33, 0.1, 0.1, 0.48, 0.07, 0.31, 0.46], "other_optical_frequencies_cm-1": [103, 202, 259, 344], "highest_polar_longitudinal_frequency_cm-1": 373}, "ground_state": {"method": "r²SCAN+rVV10", "program": "dft", "energy_above_hull_meV_per_atom": 3, "magnetic_order": "none"}, "notes_on_the_results": {"notes": ["The least direct gap is only 1.39 eV in r²SCAN, whose gaps are usually too narrow, so the electronic permittivity and the figures that follow from it may be too large. In our tests r²SCAN's ε∞ was 7% above measurement in GaAs, but 29% in Cu₂O, whose band edge has d states.", "Of the 2.44 that the ions add to the mean permittivity, 0.48 comes from the vibration at 321 cm⁻¹ (kinetic energy 75% P and 17% Mg), 0.46 from that at 344 cm⁻¹ (57% P and 37% Mg) and 0.33 from that at 276 cm⁻¹ (75% Mg and 23% As). The lowest vibration that adds 0.1 or more is at 99 cm⁻¹ (42% As, 26% Sn and 24% Mg), and adds 0.16. The polar vibrations' mean frequency, weighted by what each adds and taken over inverse squares, is 224 cm⁻¹.", "The lowest optical vibration's kinetic energy is 54% Sn, 21% As, 13% P and 12% Mg, and the highest one's 57% P and 37% Mg."]}, "run_times": {"this_property": ["r²SCAN+rVV10 finite-difference Γ-point phonons with their ground state (8 atoms, 135 k-points): 60 s on 16 vCPUs (AMD EPYC).", "r²SCAN DFPT permittivity and Born charges with their ground state (8 atoms, 135 k-points, 540-point k-mesh for the density and further k-points of its own for the field's response): 61 s on 16 vCPUs (AMD EPYC).", "Together these used 32 vCPU-minutes."]}}